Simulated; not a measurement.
{"formula": "C12H12Cl4Cu2N6", "space_group": "C2/c", "property": "Bader charges", "method": {"name": "r²SCAN+rVV10, with Bader's analysis of the density", "program": "our DFT code", "known_error": "In our tests on over 100 crystals, our DFT code's and VASP's mean charges of an element differed by 0.01 e in the median, and by about 0.3 e at most, in perchlorates, where our DFT code's match a calculation with all the electrons."}, "notes": ["Sites are numbered by element in the order of the structure's list, and are given only where an element's atoms differ by 0.05 e or more.", "A Bader charge is not an oxidation state: in a salt it's usually smaller, and in an alloy it also counts how the atoms share the space.", "Our own script averages the atoms' charges, and gives any maximum of the density on a bond between two like atoms of a non-metal or metalloid to those atoms.", "The remaining notes are on the crystal's structure and ground state.", "r²SCAN binds monovalent Cu in halides too weakly against divalent Cu and the metal, by 0.3 to 0.5 eV for each Cu atom in our tests against measurement. So it makes the real CuCl, CuBr and CuI unstable, and halides with less Cu too stable.", "Without a U, the gap in r²SCAN+rVV10 of a compound with moments on an open d shell can be several times too narrow.", "r²SCAN+rVV10 can choose the wrong magnetic order, or give one to a crystal that really has none."], "values": {"mean_charges_e": {"Cu": 1.04, "C": 0.38, "N": -1.16, "H": 0.24, "Cl": -0.65}, "charges_of_unlike_sites_e": {"C1": -0.02, "C2": 0.52, "C3": 1.27, "C4": -0.01, "C5": 0.53, "C6": -0.01, "N1": -0.85, "N2": -1.31, "N3": -1.3, "H1": 0.11, "H2": 0.11, "H3": 0.14, "H4": 0.48, "H5": 0.13, "H6": 0.48}, "mean_basin_volumes_Å3": {"Cu": 11.5, "C": 9.7, "N": 13.6, "H": 4.8, "Cl": 30.0}}, "structure": {"cell": {"a": 15.321, "b": 7.832, "c": 15.164, "beta": 115.75}, "sites": [["Cu", "8f", 0.1318, 0.1683, 0.4071], ["C", "8f", 0.0135, 0.1869, 0.6153], ["C", "8f", 0.0303, 0.2968, 0.0699], ["C", "8f", 0.0494, 0.3414, 0.1709], ["C", "8f", 0.0755, 0.2621, 0.9388], ["C", "8f", 0.0776, 0.1682, 0.5734], ["C", "8f", 0.0974, 0.3212, 0.0326], ["N", "8f", 0.0139, 0.281, 0.2997], ["N", "8f", 0.0556, 0.2189, 0.4822], ["N", "8f", 0.1259, 0.4351, 0.2253], ["H", "8f", 0.035, 0.1392, 0.6888], ["H", "8f", 0.1285, 0.2742, 0.9099], ["H", "8f", 0.1477, 0.1085, 0.6126], ["H", "8f", 0.147, 0.4457, 0.2985], ["H", "8f", 0.1668, 0.3814, 0.0751], ["H", "8f", 0.1767, 0.4663, 0.2019], ["Cl", "8f", 0.1801, 0.0419, 0.3029], ["Cl", "8f", 0.2421, 0.4551, 0.4614]], "relaxed_in": "r²SCAN+rVV10", "starting_structure": "a measured one from the Crystallography Open Database"}, "ground_state": {"method": "r²SCAN+rVV10", "program": "our DFT code", "energy_above_hull_meV_per_atom": 215, "magnetic_order": "antiferromagnetic"}, "notes_on_the_results": {"notes": ["The basins leave out 3% of the cell, where the density is under 0.001 electrons per bohr³.", "The remaining notes are on the crystal's structure and ground state.", "Its volume ends 5% smaller than in the measured structure from which it began. The calculation leaves out thermal and zero-point expansion."]}, "run_times": {"this_property": ["Our DFT code, r²SCAN+rVV10 single point with Bader charges (72 atoms, 64 k-points, spin-polarised): 4.1 min on 16 vCPUs (AMD EPYC)."]}}